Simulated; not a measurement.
{"formula": "Ba2La3NpN6", "space_group": "C2/m", "property": "band gap", "method": {"name": "HSE06, without phonons or spin–orbit coupling", "program": "dft", "known_error": "We have no test on such magnets, and in our tests on four magnetic dioxides of actinides HSE06 missed the measured gap by 0.3 eV on average."}, "notes": ["HSE06 with spin–orbit coupling isn't set up here for magnets.", "Spin–orbit coupling, which is left out, splits a partly filled f shell, and may change this gap markedly.", "Coordinates of k are in the reciprocal axes of the conventional cell.", "The remaining notes are on the crystal's structure and ground state.", "A partly filled 5f shell has several states in r²SCAN, and a calculation can end in one that is up to 0.1 eV per atom above the lowest, with another gap and another ranking of the magnetic orders. In our tests, r²SCAN's volumes for metals with moments on uranium, plutonium or americium ran from 6% too small to 15% too large.", "The ground state's moments on neptunium are the spins alone, without the orbital moments that spin–orbit coupling brings. The real moments on neptunium, and their order, may be quite different, and in many such metals they vanish.", "r²SCAN can give a metal moments that are too large, or that the real one lacks, and can choose the wrong order."], "caution": "The crystal's structure or ground state is in some doubt; see the notes after the results.", "values": {"band_gap_eV": 0.43, "gap_type": "direct", "valence_top_at": "zone-boundary point k = (0.5, 0.5, −0.5)", "conduction_bottom_at": "zone-boundary point k = (0.5, 0.5, −0.5)", "least_direct_gap_eV": 0.43, "band_gap_with_spin_orbit_eV": null}, "structure": {"cell": {"a": 6.528, "b": 11.711, "c": 6.365, "beta": 110.03}, "sites": [["Ba", "4g", 0, 0.1697, 0], ["La", "2c", 0, 0, 0.5], ["La", "4h", 0, 0.3503, 0.5], ["Np", "2b", 0, 0.5, 0], ["N", "4i", 0.2969, 0, 0.2679], ["N", "8j", 0.2036, 0.3753, 0.2248]], "relaxed_in": "r²SCAN", "starting_structure": "a calculated one from the Alexandria database"}, "ground_state": {"method": "r²SCAN", "program": "dft", "energy_above_hull_meV_per_atom": 59, "band_gap_eV": 0.0, "band_gap_with_spin_orbit_eV": 0.0, "magnetic_order": "ferromagnetic", "kind_of_order_is_decided_in_this_method": false}, "notes_on_the_results": {"notes": ["Both edges belong to the majority spin.", "The remaining notes are on the crystal's structure and ground state.", "The magnetic order is undecided, since the lowest states are too close to rank with confidence.", "The ground state's Fermi level lies about 0.5 eV above a gap of about 0.7 eV, with 1 electron between them for every 12 atoms. DFT can miss strong correlation in the 5f bands of neptunium, so the real states at the Fermi level may be quite different."]}, "run_times": {"this_property": ["HSE06 single point with band energies, 2 runs (12 atoms, 80 k-points, spin-polarised): 22 min (bands at 8 k-points) and 27 min (bands at 12 k-points) on 16 vCPUs (Intel Xeon).", "PBEsol+U single point, 2 runs (12 atoms, 18 k-points, spin-polarised): 22 to 24 s each on 4 vCPUs (Intel Xeon).", "PBEsol+U search for the lowest filling of the orbitals (12 atoms, 18 k-points, spin-polarised, light settings): 32 s on 4 vCPUs (Intel Xeon).", "HSE06 single point (12 atoms, 80 k-points, spin-polarised): 7.0 min on 16 vCPUs (Intel Xeon).", "Together these used 15 vCPU-hours."]}}